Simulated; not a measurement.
{"formula": "Y4CI5", "space_group": "C2/m", "property": "optical response and colour of a metal", "method": {"name": "r²SCAN+rVV10", "program": "dft", "known_error": "In our tests on 21 metals, its reflectance near 633 nm missed the measured one by 4 percentage points in the median, but by 19 to 28 in copper, TiN and AuAl₂, and in an earlier test by 38 in VN."}, "notes": ["The spectrum is that of independent particles, without local fields or spin–orbit coupling. The free electrons' damping isn't calculated, but taken as 0.1 eV. The transitions between bands are smeared by 0.1 eV, and their lifetimes, which would smooth peaks and dips, are left out.", "A reflectance is a flat surface's at normal incidence, and the colour is that of its mirror reflection in daylight. They and ε are means over polarisations. The film is free-standing and has that mean ε, and the sunlight is AM1.5G. The sphere is far smaller than the wavelength, and a value for a range is a mean over photon energy. The dip is the lowest clear local minimum from 390 to 750 nm, and its place is only rough.", "The lowest plasmon is taken as the first energy at which ε₁ rises through zero with an ε₂ under 2, or under 5 if that zero is sharp. The strongest peak of energy loss can lie far higher."], "structure": {"cell": {"a": 18.557, "b": 3.958, "c": 8.494, "beta": 103.07}, "sites": [["Y", "4i", 0.1332, 0, 0.0671], ["Y", "4i", 0.4996, 0, 0.1905], ["C", "2a", 0, 0, 0], ["I", "2c", 0, 0, 0.5], ["I", "4i", 0.3294, 0, 0.1807], ["I", "4i", 0.3332, 0, 0.6529]], "relaxed_in": "r²SCAN+rVV10", "starting_structure": "a calculated one from the Materials Project"}, "values": {"unscreened_plasma_energy_of_free_electrons_eV": 1.66, "least_unscreened_plasma_energy_over_polarisations_eV": 0.44, "polarisation_of_plasmon_and_onset": "in the direction in which the crystal conducts best", "lowest_plasmon_eV": 0.85, "interband_onset_eV": null, "width_of_clear_window_above_plasmon_eV": 0.0, "reflectance_percent": {"450 nm": 17, "550 nm": 20, "633 nm": 27, "650 nm": 27}, "permittivity_at_633_nm": {"ε1": 5.2, "ε2": 5.0}, "dip_in_reflectance": {"wavelength_nm": 440, "reflectance_percent": 17}, "interband_ε2": {"0.5 eV": 2.1, "0.75 eV": 1.8, "1 eV": 1.4, "1.25 eV": 9.0, "1.5 eV": 4.6, "2 eV": 4.9, "3 eV": 2.5, "5 eV": 5.0}, "colour_CIELAB": {"L*": 54, "a*": 6, "b*": 9, "C*": 11}, "sunlight_absorbed_by_an_opaque_piece_percent": 73, "daylight_through_a_10_nm_film_percent": 66, "width_of_hyperbolic_range_eV": 0.48, "absorption_of_a_small_sphere_in_water_um2_per_um3": {"400 to 700 nm": 11, "700 to 1350 nm": 7.3}, "mean_interband_ε2_from_800_to_2500_nm": 3.9}, "ground_state": {"method": "r²SCAN+rVV10", "program": "dft", "energy_above_hull_meV_per_atom": 0, "magnetic_order": "none"}, "notes_on_the_results": {"notes": ["The free electrons' plasma energy is 1.66 eV (2.6 along b, 1.1 along c and 0.4 perpendicular to the bc plane). The plasmon is given for light polarised in the direction in which the crystal conducts best. With the transitions between bands, the lowest plasmon lies at 0.85 eV, where that polarisation's ε₁ rises through zero and ε₂, with the free electrons' part, is 2.4. With such a loss a zero counts only if its width is under a fifth of its energy, and this one's width is 0.12 eV, which depends on the assumed damping.", "Up to 8 eV, the mean ε₂ of the transitions between bands has local peaks of 8.9 at 1.3 eV, 5.0 at 2.0 eV and 8.0 at 6.0 eV. For light polarised in the direction in which the crystal conducts best, the ε₂ of the transitions between bands is already over 1 at 0.3 eV, the lowest energy that is looked at, so no onset is given. It is over 1 at the plasmon, so no clear window, in which it would stay under 1, opens there.", "At 633 nm, by axis, ε is 1.4 + 4.2i along b, 6.2 + 9.4i perpendicular to the bc plane and 8.1 + 1.5i along c. Depending on the polarisation, the reflectance runs from 23 to 35%, a contrast of 12 points.", "Between 0.5 and 5 eV, a small sphere of it in water absorbs with its most prominent peak at 0.77 eV, where its cross-section for each volume is 11 μm² per μm³ and ε is −3.3 + 2.8i for the polarisation that absorbs most. By 5 eV that cross-section has risen further, to 24. The sphere's plasmon needs ε₁ near −3.5 and a small ε₂.", "From 0.3 eV, the lowest energy that is looked at, to 0.78 eV the crystal is hyperbolic: ε₁ is negative for one polarisation and positive for another, and in both larger in size than ε₂. The loss matters least at 0.66 eV, where ε is −8.9 + 3.5i along b and 5.5 + 2.2i along c. Its upper end is set by the negative ε₁, and just beyond it ε is −2.5 + 2.7i along b."]}, "run_times": {"this_property": ["r²SCAN+rVV10 single point with independent-particle optics (10 atoms, 225 k-points, 102 empty bands): 20 min on 16 vCPUs (AMD EPYC)."]}}